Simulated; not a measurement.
{"formula": "FePdAgAu", "space_group": "P4mm", "property": "band gap", "method": {"name": "HSE06, without phonons or spin–orbit coupling", "program": "dft", "known_error": "In our tests HSE06 closed several narrow gaps, of up to 0.3 eV, and an optical one of 0.75 eV. A zero can also be false where the real crystal has a lower symmetry."}, "notes": ["The remaining notes are on the crystal's structure and ground state.", "r²SCAN puts the magnetic metals Cr, Fe and Co too low in energy beside many of their compounds, so one that has been made can seem unstable, most of all where that element is among its competing phases.", "r²SCAN can give a metal moments that are too large, or that the real one lacks, and can choose the wrong order."], "values": {"band_gap_eV": 0.0}, "structure": {"cell": {"a": 2.824, "c": 7.806}, "sites": [["Fe", "1a", 0, 0, 0], ["Pd", "1b", 0.5, 0.5, 0.2182], ["Ag", "1a", 0, 0, 0.4812], ["Au", "1b", 0.5, 0.5, 0.759]], "relaxed_in": "r²SCAN", "starting_structure": "a calculated one from the Alexandria database"}, "ground_state": {"method": "r²SCAN", "program": "dft", "energy_above_hull_meV_per_atom": 60, "band_gap_eV": 0.0, "band_gap_with_spin_orbit_eV": 0.0, "magnetic_order": "ferromagnetic"}, "notes_on_the_results": {"notes": ["Neither spin has a gap at the Fermi level in HSE06."]}, "run_times": {"this_property": ["HSE06 single point with band energies (4 atoms, 288 k-points, bands at 7 k-points, spin-polarised): 3.4 min on 16 vCPUs (AMD EPYC).", "HSE06 single point (4 atoms, 288 k-points, spin-polarised): 87 s on 16 vCPUs (AMD EPYC).", "Together these used 77 vCPU-minutes."]}}